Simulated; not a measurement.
{"formula": "SmCr4Al8", "space_group": "I4/mmm", "property": "magnetic ground state among collinear orders", "method": {"name": "r²SCAN", "program": "our DFT code", "known_error": "On metals of V to Ni other than oxides and halides in our tests, it told rightly whether a magnet has a net moment or is an antiferromagnet in 82 of 96, made strong magnets' net moments 14% too large on average, and gave moments to 13 of 22 that have no magnetic order. Its competing phases and elements may have used one too. Put on one zero, their energies agreed within 0.13 meV per atom in nine of ten, but about one magnetic run in fifty ended in another state."}, "notes": ["The moments are spins alone, and a site's is that within a sphere whose radius is about 0.4 of its atom's shortest bond.", "Sm is calculated as trivalent, with its 4f electrons held in the core, so their moment and levels are left out. Its PAW file is pslibrary's, regenerated with an added f projector that was set by agreement with VASP.", "r²SCAN can give a metal moments that are too large, or that the real one lacks, and can choose the wrong order."], "caution": "Some of these results are doubtful; see the notes after them.", "structure": {"cell": {"a": 9.058, "c": 5.201}, "sites": [["Sm", "2a", 0, 0, 0], ["Cr", "8f", 0.25, 0.25, 0.25], ["Al", "8i", 0.3497, 0, 0], ["Al", "8j", 0.2734, 0.5, 0]], "relaxed_in": "r²SCAN", "starting_structure": "a calculated one from the Materials Project"}, "values": {"magnetic_order_without_4f_moments": "antiferromagnetic", "kind_of_order_is_decided_in_this_method": true, "net_moment_without_4f_moments_μB_per_formula_unit": 0.0, "site_moments_without_4f_moments_μB": {"Cr": [2.94, -2.94]}, "list_of_orders": [{"order": "the ground state's order (spins opposed in all of the Cr–Cr pairs at 2.60 Å and none at 4.53 Å)", "energy_meV_per_magnetic_atom": -492}, {"order": "spins opposed in all of the Cr–Cr pairs at 2.60 Å and half at 4.53 Å", "energy_meV_per_magnetic_atom": -291}, {"order": "spins opposed in all of the Cr–Cr pairs at 2.60 Å and all at 4.53 Å", "energy_meV_per_magnetic_atom": -195}, {"order": "spins opposed in half of the Cr–Cr pairs at 2.60 Å and half at 4.53 Å", "energy_meV_per_magnetic_atom": -130}, {"order": "parallel spins", "energy_meV_per_magnetic_atom": 0}]}, "ground_state": {"method": "r²SCAN", "program": "our DFT code", "energy_above_hull_meV_per_atom": 0}, "notes_on_the_results": {"notes": ["By their coarse meshes of k-points, the list's energies can be several meV off.", "Spins are opposed in all of the Cr–Cr pairs at 2.60 Å. The spins form alternating (001) layers, 2.6 Å apart.", "This is the lowest state found from 22 collinear starts. The list's distances and energies, per Cr, are from rougher runs with fewer k-points, on one structure close to the final one. With the two compared states relaxed and with the full k-points, this state lies 408 meV per Cr below parallel spins. The list leaves out further states, from +34 up."]}}